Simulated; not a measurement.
{"material": "bilayer ZnC₄H₂O₄(H₂O)₂", "family": "bilayers of layered halides, oxides and other crystals", "design": {"layer": "ZnC4H2O4(H2O)2"}, "joint": "bilayer ZnC₄H₂O₄(H₂O)₂", "method": "Two layers in vacuum, at 0 K, with their atoms and lattice relaxed in r²SCAN+rVV10 (PAW, 500 eV, and 700 eV for the lattice). They are also pressed up to 1.2 Å closer and relaxed again, and the lower minimum is kept. Stiffnesses are those between the layers' centres of mass, with each plane of atoms free to move as a whole, and that for shear is the mean of two directions. The parted layers keep the joint's lattice. Where a crystal has two unlike gaps that alternate, only one is calculated. Band gaps are found on a k-mesh, where any spin–orbit shift is r²SCAN's, and any shift to HSE06 is interpolated from a mesh that may be coarser. Energies and forces have no spin–orbit coupling or dipole correction. No other stacking, magnetic order or charge-density wave is sought.", "check_against_measurements": {"summary": "The gap was compared with those of 43 bulk crystals (Crystallography Open Database), 36 of them with halogens outermost. On the 40 that gave a value it was 0.02 Å too wide on average, and 0.11 Å off in a change between two of them, against 1.0 Å for predicting none. Only three had gaps under 2 Å, which came out about 0.16 Å too narrow, and without them the error is 0.09 Å against 0.46. All but one had at most 8 atoms in a layer's cell, as only half of the list does. The comparison leaves out hydroxides, which are unchecked, and five layers with pnictogens outermost that had been compared earlier, one of which was 1.1 Å wider than its bulk crystal. The stiffnesses were compared with 13 crystals' each, nearly all from a bulk crystal's elastic constants or vibrations, which needn't be a bilayer's. A change in the shear stiffness was off by a factor of 2.3, against 2.7 for predicting none, and one in the normal stiffness by a factor of 2.6, which is no better than predicting none. Without that same pnictogen the factors are 1.5 and 1.9. The work of separation is unchecked.", "properties": {"gap between the layers": {"bar": "met", "least_change_taken_as_resolved": "0.35 Å"}}, "failed": {"normal stiffness": "an error in a change of 0.96 in the logarithm, against a bar of 0.25 and 0.88 for predicting no change"}}, "start": "The layers began as they lie in a measured crystal, of space group 14 (the Crystallography Open Database's entry 7200849; Friščić and Fábián, CrystEngComm, 2009). Their gap began at 1.16 Å. Once relaxed, they were pressed 1.2 Å closer and relaxed again, which led to the same energy, within 0.002 J/m².", "spins": "The calculation has no spin polarisation.", "k_mesh": [16, 6], "values": {"normal_stiffness_GPa_per_nm": 114.7, "breathing_mode_per_cm": 71.1, "breathing_mode_share_of_rigid_motion": 0.94, "shear_stiffness_GPa_per_nm": 52.9, "shear_modes_per_cm": [34.2, 59.4], "gap_between_outermost_nuclei_angstrom": 0.702, "nearest_atoms": "O–H", "nearest_distance_angstrom": 1.62, "work_of_separation_J_per_m2": 0.613, "rigid_pull_angstrom_and_J_per_m2": [[-0.3595, 0.2001], [-0.1795, 0.0415], [0.0005, 0.0], [0.1805, 0.0286], [0.3605, 0.0941], [0.5405, 0.1754], [0.7205, 0.2595], [0.9005, 0.3391], [1.0805, 0.4108]], "one_layer_as_it_lies_in_the_joint": {"method": "HSE06 plus r²SCAN's spin–orbit shift", "band_gap_eV": 4.21}, "bilayer": {"method": "HSE06 plus r²SCAN's spin–orbit shift", "band_gap_eV": 4.19}}, "structure_before_relaxing": {"lattice_angstrom": [[3.397, 0.0, 0.0], [-0.8519, 8.7667, 0.0], [0.0, 0.0, 25.92]], "symbols": ["Zn", "O", "C", "O", "O", "O", "C", "H", "H", "C", "O", "H", "H", "C", "O", "H", "H", "Zn", "O", "O", "O", "C", "C", "O", "H", "H", "H", "H", "O", "C", "O", "C", "H", "H"], "positions_angstrom": [[0.0, 0.0, 10.374], [0.873, 8.726, 8.959], [0.245, 2.764, 11.196], [1.672, 0.04, 11.789], [2.586, 6.848, 10.433], [-0.041, 1.919, 10.315], [2.3, 6.003, 9.552], [1.727, 0.744, 8.368], [0.875, 7.907, 8.417], [-0.154, 4.17, 10.92], [0.838, 2.513, 12.258], [1.67, 0.86, 12.331], [0.818, 8.022, 12.38], [2.699, 4.596, 9.828], [1.707, 6.254, 8.49], [0.015, 4.788, 11.621], [2.53, 3.978, 9.127], [-0.426, 4.383, 15.546], [1.246, 4.424, 14.131], [1.299, 4.343, 16.961], [-0.467, 6.302, 15.605], [2.726, 1.619, 16.368], [-0.181, 7.148, 14.724], [3.012, 2.464, 15.487], [1.244, 5.243, 13.589], [1.244, 3.639, 13.54], [1.301, 3.523, 17.503], [1.301, 5.128, 17.552], [2.133, 1.871, 17.43], [3.125, 0.213, 16.092], [0.412, 6.896, 13.662], [-0.58, 8.554, 15.0], [2.104, 8.362, 16.793], [0.441, 0.405, 14.299]], "layer": [0, 0, 0, 0, 0, 0, 0, 0, 0, 0, 0, 0, 0, 0, 0, 0, 0, 1, 1, 1, 1, 1, 1, 1, 1, 1, 1, 1, 1, 1, 1, 1, 1, 1]}, "structure": {"lattice_angstrom": [[3.3352, 0.0068, 0.0], [-0.8193, 8.7998, 0.0], [0.0, 0.0, 25.92]], "symbols": ["Zn", "O", "C", "O", "O", "O", "C", "H", "H", "C", "O", "H", "H", "C", "O", "H", "H", "Zn", "O", "O", "O", "C", "C", "O", "H", "H", "H", "H", "O", "C", "O", "C", "H", "H"], "positions_angstrom": [[0.029, -0.007, 10.512], [0.874, 8.676, 9.074], [0.262, 2.809, 11.187], [1.682, 0.072, 11.907], [2.541, 6.848, 10.597], [-0.027, 1.949, 10.303], [2.229, 6.061, 9.651], [1.742, 0.526, 8.367], [1.151, 7.697, 8.731], [-0.13, 4.212, 10.937], [0.865, 2.551, 12.27], [1.491, 0.981, 12.268], [0.745, 8.159, 12.609], [2.606, 4.636, 9.821], [1.616, 6.385, 8.6], [0.076, 4.94, 11.713], [2.374, 3.959, 9.008], [-0.381, 4.393, 15.407], [1.273, 4.472, 14.012], [1.284, 4.276, 16.845], [-0.436, 6.349, 15.617], [2.639, 1.661, 16.268], [-0.148, 7.209, 14.733], [2.95, 2.449, 15.322], [1.082, 5.38, 13.652], [1.155, 3.759, 13.311], [1.56, 3.297, 17.188], [1.332, 4.926, 17.552], [2.025, 1.986, 17.319], [3.016, 0.236, 16.099], [0.456, 6.951, 13.649], [-0.54, 8.612, 14.983], [1.965, 8.359, 16.912], [0.485, 0.54, 14.206]], "layer": [0, 0, 0, 0, 0, 0, 0, 0, 0, 0, 0, 0, 0, 0, 0, 0, 0, 1, 1, 1, 1, 1, 1, 1, 1, 1, 1, 1, 1, 1, 1, 1, 1, 1]}, "run_times": ["r²SCAN+rVV10 relaxation of the lattice in the DFT code, 2 runs (34 atoms): 3,009 to 3,461 s each on 16 vCPUs (Intel Xeon).", "r²SCAN+rVV10 relaxation, 3 runs (17 to 34 atoms): 97 to 570 s each on 16 vCPUs (AMD EPYC).", "r²SCAN+rVV10 single points, 34 runs (34 atoms): 108 to 447 s each on 16 vCPUs (AMD EPYC, Intel Xeon).", "r²SCAN+rVV10 band edges, 4 runs (17 to 34 atoms): 17 to 114 s each on 16 vCPUs (AMD EPYC).", "r²SCAN spin–orbit band edges, 2 runs (17 to 34 atoms): 35 to 202 s each on 60 vCPUs (AMD EPYC).", "HSE06 band edges, 2 runs (17 to 34 atoms): 286 to 631 s each on 16 vCPUs (AMD EPYC)."]}